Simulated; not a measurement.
{"formula": "CaPbZn2F8", "space_group": "I-4", "property": "effective masses", "method": {"name": "r²SCAN without spin–orbit coupling or phonons, as the bare bands' conductivity masses, averaged over each edge's carriers at 300 K", "program": "The DFT code and BoltzTraP2 26.3.1"}, "notes": ["A carrier's mass is the harmonic mean over directions.", "The distance to the next band is the least at one k-point, among the states within 0.1 eV of the edge.", "Spin–orbit coupling on its heavy atoms can change the masses markedly.", "Coordinates of k are in the reciprocal axes of the conventional cell.", "The remaining notes are on the crystal's structure and ground state.", "Without spin–orbit coupling, the gap in r²SCAN of a halide of Tl or Pb is typically about 10% too narrow.", "With spin–orbit coupling a gap in r²SCAN is usually too narrow, so it needn't be nearer the real one than the gap without."], "caution": "Some of these results are doubtful; see the notes after them.", "values": {"electron_mass_mₑ": 1.7, "electron_masses_by_direction_mₑ": {"in the ab plane": 1.2, "along c": 6.2}, "electron_density_of_states_mass_mₑ": 6.3, "effective_density_of_conduction_states_at_300_K_per_cm3": 4e+20, "conduction_bottom_at": "near k = (0.38, 0.02, 0.03)", "distance_to_the_next_conduction_band_eV": 1.1, "hole_mass_mₑ": 4.7, "hole_masses_by_direction_mₑ": {"in the ab plane": 10, "along c": 2.3}, "hole_density_of_states_mass_mₑ": 7.9, "effective_density_of_valence_states_at_300_K_per_cm3": 5.6e+20, "valence_top_at": "zone-boundary point k = (0, 0, 1)", "distance_to_the_next_valence_band_eV": 1.08}, "structure": {"cell": {"a": 5.382, "c": 11.428}, "sites": [["Ca", "2a", 0, 0, 0], ["Pb", "2c", 0, 0.5, 0.25], ["Zn", "2b", 0, 0, 0.5], ["Zn", "2d", 0, 0.5, 0.75], ["F", "8g", 0.158, 0.2442, 0.8414], ["F", "8g", 0.183, 0.7463, 0.419]], "relaxed_in": "r²SCAN", "starting_structure": "a calculated one from the Alexandria database"}, "ground_state": {"method": "r²SCAN", "program": "dft", "energy_above_hull_meV_per_atom": 29, "magnetic_order": "none"}, "notes_on_the_results": {"notes": ["HSE06 puts the conduction bottom at zone-boundary point k = (0, 0, 1), so the electrons' masses may differ from these."], "on_the_method": {"known_error": "We have no test on bands as narrow as its holes', whose masses depend strongly on the functional, and whose real carriers often hop as small polarons."}}, "run_times": {"this_property": ["r²SCAN single point with band energies, 2 runs (12 atoms, 75 k-points): 5 s (bands at 1 k-point) and 16 s (bands at 67 k-points) on 4 vCPUs (AMD EPYC).", "r²SCAN single point with band energies, 4 runs (12 atoms, 75 k-points): from 9 s (bands at 283 k-points) to 19 s (bands at 320 k-points) on 16 vCPUs (AMD EPYC), summing to 52 s.", "BoltzTraP2, band interpolation and Boltzmann transport (12 atoms, 2 bands, 572 irreducible k-points): 9 s on 4 vCPUs (Intel Xeon).", "Together these used 16 vCPU-minutes."]}}